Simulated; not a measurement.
{"series": "Core levels of AlN(10-10)", "what_changes": "how the surface is ended", "about": "These values are gathered from the members' own records, and the series may have further members that aren't given here. A pair of members is compared in the methods that have both. The methods disagree on it if two put it in opposite orders, each by more than any stated margin, and it's otherwise too close to tell if one is within that margin. Signs are counted likewise. A percentage is null where the mean size is within the margin. Agreement between methods doesn't show that they're right.", "quantities": [{"quantity": "shift from the substrate's own line, of a top atom of the substrate's anion, in eV", "methods_and_checks": ["Plane-wave PAW DFT in VASP 6.6.1, as the difference of total energies with and without a core hole, corrected on a surface for the hole's periodic images. Each functional takes the same structure, which r²SCAN+rVV10 in our DFT code relaxed, mostly from a learned potential's proposal. Each element's binding energies are tied to one measured line, so the functionals' agreement on their size shows little, and it's their changes between members that test them. The runs have a frozen core, and on our test molecules r²SCAN's 2p shifts of Al, Si, P and S were on average 6 to 7% larger than all-electron PySCF's, by up to 0.6 eV, and some metals' were off by as large a share or more. A small shift whose initial- and final-state parts nearly cancel can be off by a larger one. A member with unlike atoms of an element gives the sort that its note names. Unless the quantity names an element, that atom can be of another element from one member to the next, as the one that binds comes first. Outside metals each face has its own zero, its vacuum level, so a change of binding energy between faces includes that of their potentials, and spectra wouldn't show it as it stands. Members can differ in their site and coverage, and their own records have the known errors."], "members": [{"member": "bare AlN(10-10)", "note": "1s of N bonded to 3 Al; its sort is unchecked against measurements", "r²SCAN": -0.94, "HSE06": -0.94, "PBEsol": -0.89}, {"member": "AlN(10-10), with one F on each top Al and one H on each top N", "note": "1s of N bonded to H and 3 Al; its sort is unchecked against measurements", "r²SCAN": 1.18, "HSE06": 1.14, "PBEsol": 1.1}, {"member": "AlN(10-10), with one NH₂ on each top Al and one H on each top N", "note": "1s of N bonded to 2 H and Al; its sort is unchecked against measurements", "r²SCAN": 1.0, "HSE06": 0.94, "PBEsol": 0.92}, {"member": "AlN(10-10), with one OH on each top Al and one H on each top N", "note": "1s of N bonded to H and 3 Al; its sort is unchecked against measurements", "r²SCAN": 1.06, "HSE06": 1.04, "PBEsol": 0.98}], "agreement": {"margin": 0.1, "all methods": {"on_each_member's_sign": {"agree": 4, "disagree": 0}, "on_each_pair's_order": {"agree": 4, "disagree": 0, "too_close_to_tell": 2}}, "HSE06 against r²SCAN": {"on_each_member's_sign": {"agree": 4, "disagree": 0}, "on_each_pair's_order": {"agree": 4, "disagree": 0, "too_close_to_tell": 2}, "mean_difference": -0.03, "mean_absolute_difference_as_percent_of_the_mean_size": 2.9, "mean_absolute_difference_in_changes_between_members_as_percent_of_their_mean_size": 3.1}, "PBEsol against r²SCAN": {"on_each_member's_sign": {"agree": 4, "disagree": 0}, "on_each_pair's_order": {"agree": 5, "disagree": 0, "too_close_to_tell": 1}, "mean_difference": -0.0475, "mean_absolute_difference_as_percent_of_the_mean_size": 6.9, "mean_absolute_difference_in_changes_between_members_as_percent_of_their_mean_size": 6.1}}}, {"quantity": "shift from the substrate's own line, of a top atom of the substrate's cation, metal or semiconductor, in eV", "methods_and_checks": ["Plane-wave PAW DFT in VASP 6.6.1, as the difference of total energies with and without a core hole, corrected on a surface for the hole's periodic images. Each functional takes the same structure, which r²SCAN+rVV10 in our DFT code relaxed, mostly from a learned potential's proposal. Each element's binding energies are tied to one measured line, so the functionals' agreement on their size shows little, and it's their changes between members that test them. The runs have a frozen core, and on our test molecules r²SCAN's 2p shifts of Al, Si, P and S were on average 6 to 7% larger than all-electron PySCF's, by up to 0.6 eV, and some metals' were off by as large a share or more. A small shift whose initial- and final-state parts nearly cancel can be off by a larger one. A member with unlike atoms of an element gives the sort that its note names. Unless the quantity names an element, that atom can be of another element from one member to the next, as the one that binds comes first. Outside metals each face has its own zero, its vacuum level, so a change of binding energy between faces includes that of their potentials, and spectra wouldn't show it as it stands. Members can differ in their site and coverage, and their own records have the known errors."], "members": [{"member": "bare AlN(10-10)", "note": "2p3/2 of Al bonded to 3 N; its sort is unchecked against measurements", "r²SCAN": 0.77, "HSE06": 0.87, "PBEsol": 0.76}, {"member": "AlN(10-10), with one F on each top Al and one H on each top N", "note": "2p3/2 of Al bonded to F and 3 N; its sort is unchecked against measurements", "r²SCAN": 0.28, "HSE06": 0.3, "PBEsol": 0.27}, {"member": "AlN(10-10), with one NH₂ on each top Al and one H on each top N", "note": "2p3/2 of Al bonded to 4 N; only the highest 6 of the 12 such atoms; its sort is unchecked against measurements", "r²SCAN": 0.02, "HSE06": 0.02, "PBEsol": 0.04}, {"member": "AlN(10-10), with one OH on each top Al and one H on each top N", "note": "2p3/2 of Al bonded to O and 3 N; its sort is unchecked against measurements", "r²SCAN": 0.15, "HSE06": 0.16, "PBEsol": 0.16}], "agreement": {"margin": 0.1, "all methods": {"on_each_member's_sign": {"agree": 3, "disagree": 0, "too_close_to_tell": 1}, "on_each_pair's_order": {"agree": 6, "disagree": 0}}, "HSE06 against r²SCAN": {"on_each_member's_sign": {"agree": 3, "disagree": 0, "too_close_to_tell": 1}, "on_each_pair's_order": {"agree": 6, "disagree": 0}, "mean_difference": 0.0325, "mean_absolute_difference_as_percent_of_the_mean_size": 10.7, "mean_absolute_difference_in_changes_between_members_as_percent_of_their_mean_size": 13.0}, "PBEsol against r²SCAN": {"on_each_member's_sign": {"agree": 3, "disagree": 0, "too_close_to_tell": 1}, "on_each_pair's_order": {"agree": 6, "disagree": 0}, "mean_difference": 0.0025, "mean_absolute_difference_as_percent_of_the_mean_size": 4.1, "mean_absolute_difference_in_changes_between_members_as_percent_of_their_mean_size": 4.6}}}]}